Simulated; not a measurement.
{"series": "Al in the voids of amorphous Ta–N", "what_changes": "the share of N", "about": "These values are gathered from the members' own records, and the series may have further members that aren't given here. A pair of members is compared in the methods that have both. The methods disagree on it if two put it in opposite orders, each by more than any stated margin, and it's otherwise too close to tell if one is within that margin. Signs are counted likewise. A percentage is null where the mean size is within the margin. Agreement between methods doesn't show that they're right.", "quantities": [{"quantity": "the mean solution energy of an extra atom that was put into a void, against its element, in eV", "methods_and_checks": ["Plane-wave PAW DFT, on paths that a learned potential proposed, in cells of 100 to 120 atoms that learned potentials quenched. The other methods are single points on them, and PBEsol's and RPBE's are scaled to their own volumes. This missed its check. It rests on three loose measurements of Cu's activation energy, with a mark of 25% on average. The last probably includes the energy of solution, and our mean top over the element is 58% under it. We found no value that we could use for amorphous Ta–N, Ta–Si–N, Ti–Si–N, W–N or a carbide. In 32 scored cases in metallic glasses the same barrier was on average 53% off, and too low in all. So these single hops' barriers and rates shouldn't be taken for those of long-range diffusion. No solution energy was checked. Sites differ, so in nitrides and carbides a case's mean solution energy has a standard error of about 0.24 eV (34% of its typical size), and its mean barrier one of 0.23 eV (18%). In other hosts those are 0.16 eV (26%) and 0.18 eV (16%)."], "members": [{"member": "amorphous Ta₄N", "r²SCAN": -0.56, "PBEsol": -0.52, "RPBE": -0.48}, {"member": "amorphous Ta₂N", "note": "Its record has doubts on 3 of 6 places.", "PBEsol": 0.08, "RPBE": 0.28}, {"member": "amorphous TaN", "note": "Its record has doubts on 3 of 6 places.", "r²SCAN": 0.57, "PBEsol": 0.31, "RPBE": 0.75}]}, {"quantity": "the mean barrier of the lowest single hop that was found from where it came to rest, in eV", "methods_and_checks": ["Plane-wave PAW DFT, on paths that a learned potential proposed, in cells of 100 to 120 atoms that learned potentials quenched. The other methods are single points on them, and PBEsol's and RPBE's are scaled to their own volumes. This missed its check. It rests on three loose measurements of Cu's activation energy, with a mark of 25% on average. The last probably includes the energy of solution, and our mean top over the element is 58% under it. We found no value that we could use for amorphous Ta–N, Ta–Si–N, Ti–Si–N, W–N or a carbide. In 32 scored cases in metallic glasses the same barrier was on average 53% off, and too low in all. So these single hops' barriers and rates shouldn't be taken for those of long-range diffusion. No solution energy was checked. Sites differ, so in nitrides and carbides a case's mean solution energy has a standard error of about 0.24 eV (34% of its typical size), and its mean barrier one of 0.23 eV (18%). In other hosts those are 0.16 eV (26%) and 0.18 eV (16%)."], "members": [{"member": "amorphous Ta₄N", "r²SCAN": 2.17, "PBEsol": 2.1, "RPBE": 2.06}, {"member": "amorphous Ta₂N", "note": "Its record has doubts on 3 of 6 places.", "RPBE": 1.63}, {"member": "amorphous TaN", "note": "Its record has doubts on 3 of 6 places.", "r²SCAN": 1.31, "PBEsol": 1.25, "RPBE": 1.16}]}, {"quantity": "the mean energy at that hop's top, against the guest's element, in eV", "methods_and_checks": ["Plane-wave PAW DFT, on paths that a learned potential proposed, in cells of 100 to 120 atoms that learned potentials quenched. The other methods are single points on them, and PBEsol's and RPBE's are scaled to their own volumes. This missed its check. It rests on three loose measurements of Cu's activation energy, with a mark of 25% on average. The last probably includes the energy of solution, and our mean top over the element is 58% under it. We found no value that we could use for amorphous Ta–N, Ta–Si–N, Ti–Si–N, W–N or a carbide. In 32 scored cases in metallic glasses the same barrier was on average 53% off, and too low in all. So these single hops' barriers and rates shouldn't be taken for those of long-range diffusion. No solution energy was checked. Sites differ, so in nitrides and carbides a case's mean solution energy has a standard error of about 0.24 eV (34% of its typical size), and its mean barrier one of 0.23 eV (18%). In other hosts those are 0.16 eV (26%) and 0.18 eV (16%)."], "members": [{"member": "amorphous Ta₄N", "r²SCAN": 1.6, "PBEsol": 1.58, "RPBE": 1.58}, {"member": "amorphous Ta₂N", "note": "Its record has doubts on 3 of 6 places.", "PBEsol": 1.88, "RPBE": 1.91}, {"member": "amorphous TaN", "note": "Its record has doubts on 3 of 6 places.", "r²SCAN": 1.89, "PBEsol": 1.56, "RPBE": 1.91}]}]}